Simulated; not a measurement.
{"formula": "ScAu8Zn4", "space_group": "I4/mmm", "property": "electric field gradients and quadrupole couplings", "method": {"name": "r²SCAN", "program": "dft", "known_error": "These runs use's own PAW data, which differ from the ground state's."}, "notes": ["The gradients are for atoms at rest. Vzz is the tensor's principal value of largest size. A coupling is the size of eQVzz/h, for the isotope's tabulated quadrupole moment Q (Stone, IAEA, INDC(NDS)-0833, 2021). A site's number counts its element's sites in the structure's order.", "Spin–orbit coupling is left out, which can move the gradients at and beside Au. In our tests it moved some heavy elements' by next to nothing, and Bi's in Bi₂Se₃ by over half."], "caution": "Some of these results are doubtful; see the notes after them.", "values": {"sites": {"Sc": {"Vzz_1e21_V_per_m2": 3.2, "asymmetry": 0.0, "isotope": "45Sc", "quadrupole_coupling_size_MHz": 17.0, "highest_NQR_line_MHz": 3.65}, "Au1": {"Vzz_1e21_V_per_m2": 15.4, "asymmetry": 0.26, "Vzz_axis": "at right angles to c (towards a neighbouring Sc)", "isotope": "197Au", "quadrupole_coupling_size_MHz": 203, "highest_NQR_line_MHz": 103}, "Au2": {"Vzz_1e21_V_per_m2": 8.63, "asymmetry": 0.58, "Vzz_axis": "at right angles to c", "isotope": "197Au", "quadrupole_coupling_size_MHz": 114, "highest_NQR_line_MHz": 60.2}, "Zn": {"Vzz_1e21_V_per_m2": 2.75, "asymmetry": 0.44, "isotope": "67Zn", "quadrupole_coupling_size_MHz": 8.11, "highest_NQR_line_MHz": 2.35}}}, "structure": {"cell": {"a": 9.07, "c": 5.444}, "sites": [["Sc", "2a", 0, 0, 0], ["Au", "8i", 0.317, 0, 0], ["Au", "8j", 0.2797, 0.5, 0], ["Zn", "8f", 0.25, 0.25, 0.25]], "relaxed_in": "r²SCAN", "starting_structure": "a guess, made by putting other elements into a known structure and scaling its cell"}, "ground_state": {"method": "r²SCAN", "program": "dft", "energy_above_hull_meV_per_atom": 56, "magnetic_order": "none"}, "notes_on_the_results": {"notes": ["At Au2, a coarser mesh of k-points changes the gradient by 7%.", "By Löwdin's projections in the DFT code, Au1's d orbitals hold 9.77 electrons, and dxy + dx²−y² − (dxz + dyz)/2 − dz² is +0.01, with z along the axis of Vzz; Au2's d orbitals hold 9.76 electrons, and dxy + dx²−y² − (dxz + dyz)/2 − dz² is −0.03, with z along the axis of Vzz. These counts move charge from anions to cations, so they compare only between sites with like neighbours, and to about 0.03 electron. A positive imbalance makes Vzz more positive, but uneven p orbitals, which aren't counted, often outweigh it.", "The gradient at Au1 and Au2 is less sure than the known error says. Those of linear gold(I) were 11 to 38% too small, and those of square-planar gold(III) up to 1.9 mm/s off, most of all where the measured one is near zero.", "At Sc and Zn, a coarser mesh of k-points may change the gradient by up to a quarter, or by 0.04 × 10²¹ V/m² where it is small."]}, "run_times": {"this_property": ["r²SCAN single point with electric field gradients (13 atoms, 864 k-points): 43 s on 4 vCPUs (Intel Xeon).", "r²SCAN single point with electric field gradients on a coarser k-mesh as a check (13 atoms, 384 k-points): 45 s on 4 vCPUs (Intel Xeon).", "r²SCAN single point (13 atoms, 384 k-points): 39 s on 4 vCPUs (Intel Xeon).", "Together these used 8.5 vCPU-minutes."]}}